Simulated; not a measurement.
{"molecule": "SnMeBr2", "what": "The cross section and rate for the ionisation of dibromo(methyl)tin by electrons, with its polarisability, in the gas", "formula": "CH3Br2Sn", "ligands": {"Me": "methyl"}, "about": "Each species is calculated as one molecule in vacuum, in its lowest form found. Molecules are chosen to fill series, and some have never been made.", "series": ["The ions of MMeBr2, in the gas", "The ions of SnBr2X, in the gas", "The ions of SnMeX2, in the gas", "The ions of SnMeₙBr2, in the gas", "The ions of SnMe₃₋ₙBrₙ, in the gas", "The ions of SnMeBrₙ, in the gas"], "method": {"structure": "The lowest form found of the neutral, a doublet, from starts that the learned potential OrbMol-v2 proposed. It was relaxed in ωB97X-D3(BJ), in PySCF.", "cross_section": "The binary-encounter-Bethe (BEB) model of Kim and Rudd (Phys. Rev. A 50, 3954), a formula with no fitted constant, on the binding and kinetic energies of Hartree–Fock orbitals from PySCF 2.15.1. Those are in def2-TZVP. The level with the largest share (92%) of the orbital that ωB97X-D3(BJ)'s ion lacks is moved to ωB97M-V's vertical ionisation energy, as is any that lies above that, and the others keep Hartree–Fock's energies, which are often too deep. The rates depend strongly on those levels, so they're rougher than the peak. It's the total over all the ions that a collision gives, but leaves out excitation followed by autoionisation. Orbitals of like energies are listed together. Atoms beyond Ne have that basis uncontracted, and SBKJC core potentials, after Huo and Kim (Chem. Phys. Lett. 319, 576). Ionisation from those cores is left out.", "on_G₀W₀'s_levels": "The same sum, on ωB97X-D3(BJ)'s orbitals in that basis, with their binding energies from PySCF's G₀W₀ (density-fitted, by analytic continuation), and with no level moved. Each estimates a band of the photoelectron spectrum, without spin–orbit coupling, though beyond about 20 eV a real band often breaks up into satellites. Levels that DFT puts deeper than 40 eV only keep DFT's energies, and are marked so. A level's make-up is Löwdin's, in the free atoms' orbitals. Each spin has levels of its own, which only roughly stand for the ion's multiplets.", "dipole_and_polarisability": "ωB97M-V without its VV10 term, in PySCF, with all electrons in x2c-TZVPPall and diffuse functions. The polarisability is the electronic part alone, from the dipole in small static fields."}, "checks_against_measurements": ["On 13 measured peak cross sections of main-group molecules (etchants, CO2 and halides of Si, Ga, Ge and Sn), BEB on Hartree–Fock's levels is off by a mean of 1.54 Å² (20.6%), and it misses the limits that were set beforehand (20% in values, 50% in their differences, and 85% of those with the right sign). Its mean signed error is -9.8%, and its largest is 3.71 Å². Its differences between related molecules are 38% off, and 10 of the 11 that are clearly not zero have the right sign. On those 13, BEB on G₀W₀'s levels is off by 22.7%, and misses the limits too. On 7 more (alcohols, oxides of nitrogen and C2H2), which are too few to judge, the two are off by 12.5% and 20.6%, or 16.1% and 19.5% with a rough value for SiMe4.", "The rates, and the cross sections away from the peak, aren't checked.", "On 240 measured photoelectron bands up to 20 eV, of 50 small closed-shell molecules with no metal (matched in order), G₀W₀ is off by a mean of 0.24 eV (1.6%) and at most 1.0 eV, which passes the limit of 3% that was set beforehand. On 58 measured first bands of closed shells, many with heavy atoms, G₀W₀ is off by a mean of 0.15 eV (1.3%) and at most 0.5 eV, which passes the limit of 3% that was set beforehand. Radicals' aren't checked.", "On 16 measured polarisabilities (of hydrides, halides, three metallocenes and OsO4), ωB97M-V is off by a mean of 0.31 Å³ (3.6%), which passes the limit of 6% that was set beforehand, as do its trends. It had no case like this one, so this counts as unchecked."], "vertical_ionisation_energy_eV": {"ωB97M-V": 8.49, "PBE0-D3(BJ)": 8.4, "r²SCAN-D4": 8.4, "B2GP-PLYP-D3(BJ)": 8.39, "CCSD(T)": 8.41}, "Hartree–Fock_orbitals_[binding_eV,kinetic_eV,electrons]": [[9.2, 17.0, 1, "moved to the ionisation energy"], [10.9, 19.4, 2], [11.2, 18.4, 3], [11.5, 17.0, 2], [12.2, 16.2, 2], [12.4, 17.0, 1], [12.9, 18.4, 2], [16.1, 24.9, 4], [16.4, 15.9, 1], [17.4, 13.1, 1], [26.1, 31.9, 2], [27.6, 13.0, 3], [28.1, 12.7, 1], [306.2, 435.9, 2]], "BEB_cross_section_Å²": {"10 eV": 0.213, "12 eV": 0.855, "15 eV": 3.23, "20 eV": 6.98, "30 eV": 11.5, "50 eV": 14.5, "70 eV": 14.6, "100 eV": 13.6, "200 eV": 10.1, "500 eV": 5.66, "1000 eV": 3.36}, "its_peak": {"eV": 61, "Å²": 14.7}, "BEB_rate_coefficient_for_Maxwellian_electrons_m³_per_s": {"kT = 2 eV": {"value": 5.5e-16, "with_the_methods'_highest_and_lowest_ionisation_energies": [5.5e-16, 5.6e-16]}, "kT = 3 eV": {"value": 4.1e-15, "with_the_methods'_highest_and_lowest_ionisation_energies": [4.1e-15, 4.2e-15]}, "kT = 5 eV": {"value": 2.5e-14, "with_the_methods'_highest_and_lowest_ionisation_energies": [2.5e-14, 2.5e-14]}, "kT = 10 eV": {"value": 1.2e-13, "with_the_methods'_highest_and_lowest_ionisation_energies": [1.2e-13, 1.2e-13]}}, "on_G₀W₀'s_levels": {"G₀W₀_levels_[binding_eV,kinetic_eV,electrons,make-up]": [[8.7, 18.0, 1, "32% Br 4p, 32% Sn 5p"], [10.5, 19.3, 3, "91% Br 4p"], [10.7, 17.8, 2, "99% Br 4p"], [10.7, 19.7, 1, "84% Br 4p"], [11.0, 16.3, 1, "89% Br 4p"], [11.4, 15.8, 1, "82% Br 4p"], [11.7, 17.7, 1, "56% Br 4p, 22% C 2p"], [11.9, 17.3, 1, "80% Br 4p"], [12.1, 19.5, 1, "44% Br 4p, 32% C 2p"], [12.2, 17.4, 1, "81% Br 4p"], [15.0, 25.6, 4, "58% C 2p, 36% H 1s"], [15.4, 14.1, 1, "39% Sn 5s, 32% Br 4p"], [16.0, 13.4, 1, "45% Sn 5s, 27% Br 4p"], [22.9, 32.6, 2, "51% C 2s, 36% H 1s"], [23.8, 13.0, 4, "87% Br 4s"], [280.2, 435.5, 2, "99% C 1s", "DFT's"]], "BEB_cross_section_Å²": {"10 eV": 0.168, "12 eV": 1.21, "15 eV": 3.94, "20 eV": 8.13, "30 eV": 13.1, "50 eV": 16.1, "70 eV": 16.1, "100 eV": 14.9, "200 eV": 11.0, "500 eV": 6.11, "1000 eV": 3.61}, "its_peak": {"eV": 59, "Å²": 16.3}, "BEB_rate_coefficient_for_Maxwellian_electrons_m³_per_s": {"kT = 2 eV": 6.6e-16, "kT = 3 eV": 5e-15, "kT = 5 eV": 3e-14, "kT = 10 eV": 1.4e-13}, "agreement": "Its first level, at 8.70 eV, is 2% above ωB97M-V's vertical ionisation energy without its spin–orbit shift. Its peak is 11% above that on Hartree–Fock's levels, and its rate at kT = 3 eV is 21% above theirs."}, "in_ωB97M-V": {"dipole_moment_D": 3.12, "mean_polarisability_Å³": 15.3}, "atoms_in_ωB97X-D3(BJ)_Å": "Sn 0.000 0.000 0.000; C 0.542 -0.717 -1.954; H -0.348 -1.203 -2.354; H 1.359 -1.431 -1.861; H 0.831 0.126 -2.580; Br -1.976 1.458 -0.310; Br -0.802 -1.972 1.263", "run_times": ["ωB97X-D3(BJ) relaxations of a neutral species, with its vibrations, and its single points in four functionals and with spin–orbit coupling, and its ions at that structure, its Hartree–Fock orbitals and its dipole in small fields, in PySCF (7 atoms): 800 s on 8 vCPUs (AMD EPYC).", "ωB97X-D3(BJ) single points of a neutral and its cation, with the neutral's Hartree–Fock orbitals and G0W0 levels, in PySCF (7 atoms): 95 s on 4 vCPUs (Intel Xeon)."]}